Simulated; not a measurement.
{"formula": "HfS2", "space_group": "Fd-3m", "property": "electric field gradients and quadrupole couplings", "method": {"name": "r²SCAN", "program": "dft", "known_error": "In our tests on 74 crystals, 83 quadrupole couplings of various elements lay typically 10% from the measured ones, and within 25% four times in five, though small ones can be far off."}, "notes": ["The gradients are for atoms at rest. Vzz is the tensor's principal value of largest size. A coupling is the size of eQVzz/h, for the isotope's tabulated quadrupole moment Q (Stone, IAEA, INDC(NDS)-0833, 2021).", "Spin–orbit coupling is left out, which can move the gradients at and beside Hf. In our tests it moved some heavy elements' by next to nothing, and Bi's in Bi₂Se₃ by over half."], "values": {"sites": {"Hf": {"Vzz_1e21_V_per_m2": -1.31, "asymmetry": 0.0, "isotope": "177Hf", "quadrupole_coupling_size_MHz": 107, "highest_NQR_line_MHz": 22.9}, "S": {"Vzz_1e21_V_per_m2": -1.45, "asymmetry": 0.0, "Vzz_axis": "along ⟨111⟩", "isotope": "33S", "quadrupole_coupling_size_MHz": 2.43, "highest_NQR_line_MHz": 1.21}}}, "structure": {"origin_choice": 2, "cell": {"a": 10.359}, "sites": [["Hf", "16c", 0, 0, 0], ["S", "32e", 0.246, 0.246, 0.246]], "relaxed_in": "r²SCAN", "starting_structure": "a calculated one from the Alexandria database"}, "ground_state": {"method": "r²SCAN", "program": "dft", "energy_above_hull_meV_per_atom": 9, "magnetic_order": "none"}, "notes_on_the_results": {"notes": ["Among the atoms of S, Vzz lies along 4 different directions.", "By Löwdin's projections, S's p orbital along the axis of Vzz holds 1.57 electrons, and the two across it 1.53 each on average. These counts move charge from anions to cations, so they compare only between sites with like neighbours, and to about 0.03 electron. In our tests an imbalance of under 0.2 electron followed the gradient poorly.", "The remaining notes are on the crystal's structure and ground state.", "The crystal lies 9 meV per atom above another structure of this formula, one from the Materials Project in space group P-3m1.", "At its size, the gap in r²SCAN is typically 20 to 40% too narrow, by our tests, and can be under half the real one."]}, "run_times": {"this_property": ["r²SCAN single point with electric field gradients (12 atoms, 5×5×5 k-mesh): 4 s on 4 vCPUs (AMD EPYC).", "r²SCAN single point (12 atoms, 5×5×5 k-mesh): 5 s on 4 vCPUs (AMD EPYC).", "Together these used 36 vCPU-seconds."]}}